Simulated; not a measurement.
{"formula": "KAgZnCl5", "space_group": "C2/c", "property": "a calculation that gave no result", "of": {"calculation": "magnetocrystalline anisotropy", "settings": {"functional": "r2SCAN", "self-consistent": false}}, "method": {"name": "magnetocrystalline anisotropy, for the crystal as relaxed in r²SCAN+rVV10", "program": "dft"}, "notes": ["The remaining notes are on the crystal's structure and ground state.", "r²SCAN+rVV10 can choose the wrong magnetic order, or give one to a crystal that really has none."], "caution": "The crystal's structure or ground state is in some doubt; see the notes after the results.", "structure": {"cell": {"a": 8.35, "b": 11.867, "c": 9.012, "beta": 112.25}, "sites": [["K", "4e", 0, 0.3372, 0.25], ["Ag", "4a", 0, 0, 0], ["Zn", "4e", 0, 0.6756, 0.25], ["Cl", "4e", 0, 0.0699, 0.25], ["Cl", "8f", 0.1129, 0.2238, 0.6051], ["Cl", "8f", 0.1863, 0.4436, 0.9394]], "relaxed_in": "r²SCAN+rVV10", "starting_structure": "a calculated one from the Alexandria database"}, "ground_state": {"method": "r²SCAN+rVV10", "program": "dft", "energy_above_hull_meV_per_atom": 32, "magnetic_order": "antiferromagnetic"}, "notes_on_the_results": {"notes": ["The anisotropy is not settled, since second variation couldn't be solved, and self-consistent runs alone aren't made for an order of so low a symmetry. The finest k-mesh has 45 points, with a smearing of 0.05 eV.", "The remaining notes are on the crystal's structure and ground state.", "In r²SCAN+rVV10, a gap as narrow as this crystal's is often half the real one, or less."]}, "run_times": {"this_calculation": ["r²SCAN single point with force-theorem magnetic anisotropy, stopped by an error (16 atoms, 45 k-points, spin-polarised): 1.8 min on 16 vCPUs (Intel Xeon).", "r²SCAN single point (16 atoms, 45 k-points, spin-polarised): 43 s on 16 vCPUs (Intel Xeon).", "pymatgen, Ewald sums of magnetic dipoles: 1 s on 4 vCPUs (AMD EPYC).", "Together these used 40 vCPU-minutes."]}}